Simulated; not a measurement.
{"formula": "Y2Co2In", "space_group": "Immm", "property": "electric field gradients and quadrupole couplings", "method": {"name": "r²SCAN", "program": "dft", "known_error": "In our tests on 74 crystals, none a known magnet or with a U, 83 quadrupole couplings lay typically 10% from the measured ones, but small ones can be far off, and in four salts with nearly degenerate d orbitals Fe's Mössbauer splittings were mostly 1.6 to 3 times too large."}, "notes": ["The gradients are for atoms at rest. Vzz is the tensor's principal value of largest size. A coupling is the size of eQVzz/h, for the isotope's tabulated quadrupole moment Q (Stone, IAEA, INDC(NDS)-0833, 2021).", "Spin–orbit coupling is left out, which can move the gradients at and beside In. In our tests it moved some heavy elements' by next to nothing, and Bi's in Bi₂Se₃ by over half.", "The gradients are those of the magnetic state, whose order, uneven filling of the orbitals or slight distortion can give a site a gradient or an asymmetry that the structure's symmetry forbids. Where it makes a site's atoms differ, the largest is given. An NQR line leaves out the hyperfine field of that order, which would split it.", "The remaining notes are on the crystal's structure and ground state.", "r²SCAN puts the magnetic metals Cr, Fe and Co too low in energy beside many of their compounds, so one that has been made can seem unstable, most of all where that element is among its competing phases.", "r²SCAN can give a metal moments that are too large, or that the real one lacks, and can choose the wrong order."], "caution": "Some of these results are doubtful; see the notes after them.", "structure": {"cell": {"a": 4.278, "b": 5.71, "c": 8.437}, "sites": [["Y", "4i", 0, 0, 0.2953], ["Co", "4g", 0, 0.3072, 0], ["In", "2b", 0, 0.5, 0.5]], "relaxed_in": "r²SCAN", "starting_structure": "a guess, made by putting other elements into another crystal's structure, and relaxing or resizing it with learned potentials"}, "values": {"sites": {"Y": {"Vzz_1e21_V_per_m2": 3.07, "asymmetry": 0.42}, "Co": {"Vzz_1e21_V_per_m2": -2.23, "asymmetry": 0.69, "isotope": "59Co", "quadrupole_coupling_size_MHz": 22.7, "highest_NQR_line_MHz": 4.61}, "In": {"Vzz_1e21_V_per_m2": 7.51, "asymmetry": 0.23, "Vzz_axis": "along c", "isotope": "115In", "quadrupole_coupling_size_MHz": 140, "highest_NQR_line_MHz": 23.3}}}, "ground_state": {"method": "r²SCAN", "program": "dft", "energy_above_hull_meV_per_atom": 98, "magnetic_order": "ferromagnetic", "kind_of_order_is_decided_in_this_method": false}, "notes_on_the_results": {"notes": ["By Löwdin's projections, In's p orbital along the axis of Vzz holds 0.93 electrons, and the two across it 0.93 each on average. These counts move charge from anions to cations, so they compare only between sites with like neighbours, and to about 0.03 electron. In our tests an imbalance of under 0.2 electron followed the gradient poorly.", "At Y and Co, a coarser mesh of k-points may change the gradient by up to a quarter, or by 0.04 × 10²¹ V/m² where it is small.", "The remaining notes are on the crystal's structure and ground state.", "Another structure of this formula, one built by analogy with a form of Y₂Ni₂In, in space group Cmmm, lies 85 meV per atom below the crystal.", "The magnetic order is undecided, since the lowest states are too close to rank with confidence."]}, "run_times": {"this_property": ["r²SCAN single point with electric field gradients, 2 runs (5 atoms, spin-polarised): 38 s (1,944 k-points) and 63 s (4,000 k-points) on 16 vCPUs (AMD EPYC).", "r²SCAN single point (5 atoms, 1,024 k-points, spin-polarised): 2.5 min on 4 vCPUs (Intel Xeon).", "Together these used 37 vCPU-minutes."]}}